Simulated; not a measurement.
{"material": "amorphous SiO₂/largely crystalline HfO₂ with an oxide layer of 50% Ge and 50% Sr, at 3.6×10¹⁴ cations/cm²", "family": "thinner and thicker dipole layers between amorphous silica and largely crystalline hafnia", "design": {"dopant": "Sr", "codopant": "Ge", "share": 50, "cations": 4}, "added_cations_1e14_per_cm2": {"Ge": 1.81, "Sr": 1.81}, "method": "Learned potentials made this structure. NEP89 quenched the two films, and PET-MAD relaxed them, and then, with every mass set to 25 u, melted the middle of the stack at 5000 K, held it at 3200 K for 4.5 ps, cooled it to 1400 K in 9 ps and then to 100 K, and relaxed it. r²SCAN at 500 eV (PAW, Γ point, dipole correction) then relaxed it for up to 12 steps, towards 0.12 eV/Å. Atoms tagged 0 stayed where the potentials put them, and those tagged 2 moved as one body. The undoped stacks' and crystalline oxides' values were calculated beforehand in the DFT code, with the same PAW files. A threshold shift is the vacuum step of a blank, which is the same stack with a layer of HfO₂, less this stack's. The blank's layer has as many cations as this one. What HSE06 adds to the blank is taken from a blank with eight. No cell was tested for whether bonds still join the silica to the hafnia.", "check_against_measurements": "At this dose the method failed its check. With La, Al and Y, mean shifts from the blank were 0.165 V off, where predicting no shift gives 0.166, though the three came out in the measured order. From the stack with no layer, which wasn't the check's zero, they were 0.05 V off. The measured values were interpolated or scaled from other doses, and the other elements and quantities are unchecked at this one. No measured shift was compared for Ge. Measured with Sr alone, in other stacks: the most negative of five caps of unknown dose (Kirsch et al., Applied Physics Letters, 2008), whose shifts were 0.25 to 0.6 V in size (Sivasubramani et al., VLSI Symposium 2007).", "limits": "There is no silicon channel, gate metal or fixed charge, and the layer was put at the interface by hand. The potentials have no explicit long-range electrostatics. PET-MAD's energies favour large dipoles more than r²SCAN's do, so it probably exaggerates differences between layers. The slab's free faces can set its gap. The melt's height is fixed by an assumed volume for each oxide, which the added thickness mostly repeats.", "note": "This is one small glass. Its step scatters from glass to glass by 0.6 to 1.2 V, depending on the layer, so only the mean of many is a prediction. A state's shares are as the DFT code divides it among the atoms, and another division would give other shares.", "zero_of_the_shifts": "The blank only adds HfO₂ to HfO₂, which should shift nothing, yet its vacuum step lies 0.21 ± 0.05 V from that of the stack with no layer, for an unknown cause. So the zero of these shifts is unsure by about that much, and those from the blank were mostly more negative than the measured ones.", "threshold_shift_of_all_cells_V": {"mean": -0.44, "standard_error": 0.072, "cells": 128, "mean_from_the_stack_with_no_layer": -0.226}, "r2SCAN": {"vacuum_step_hafnia_less_silica_eV": -1.46, "slab_gap_eV": 4.001, "highest_filled_state_shares": {"Si": 0.0, "O": 0.96, "Hf": 0.03, "Sr": 0.01, "Ge": 0.0}, "lowest_empty_state_shares": {"Si": 0.0, "O": 0.43, "Hf": 0.5, "Sr": 0.0, "Ge": 0.07}, "threshold_shift_V": 0.858, "largest_force_left_eV_per_angstrom": 0.103, "dopants": {"Ge": {"effective_coordination_number": 4.91, "oxygen_bond_angstrom": 1.838, "share_of_its_oxygens_on_Si": 0.2, "share_of_its_oxygens_on_Hf": 0.8}, "Sr": {"effective_coordination_number": 5.25, "oxygen_bond_angstrom": 2.542, "share_of_its_oxygens_on_Si": 0.33, "share_of_its_oxygens_on_Hf": 0.92}}, "Si_O_Si_bridges": 44, "oxygens_on_one_Si": 8, "O_O_bonds": 0}, "structure_from_the_learned_potentials": {"cell_angstrom": [10.5, 10.5, 28.0], "elements": "Si Si O O O O O Si O O Si O O O Si O O O Si O O Si Si O O O O Si O O O O Si O Si O Si O Si O O O O O Si O Si Si Si O O Si Si O O O O O O Si O O O O O Si O Si Si O Si O O O O Hf O Hf Hf Hf O O O O O O Hf Hf Hf O O O Hf Hf Hf O O O O O Hf O O O O Hf Hf O O Hf O Hf O O O Hf Hf O O O Hf Hf O O Hf O Hf Hf O Hf O Hf O O O O O O O O O O O O O O O O Sr Sr O Ge O Ge", "tags": "0001110101000000110010010001101100011110110111111000000001011011000101102221221221121121121221121121222211112222121212121211112221221111111122221111111111", "positions_angstrom": [[7.484, 8.54, 6.258], [7.099, 0.85, 6.247], [1.597, 6.34, 5.916], [6.468, 8.355, 11.402], [6.477, 2.512, 11.218], [8.411, 10.092, 11.605], [4.735, 9.194, 8.925], [1.471, 7.915, 11.12], [6.748, 2.186, 5.38], [0.306, 0.572, 11.004], [2.865, 2.581, 6.383], [6.34, 3.605, 7.491], [8.898, 7.745, 6.305], [1.711, 3.65, 5.946], [1.023, 4.974, 6.558], [5.766, 0.5, 7.147], [2.882, 4.851, 12.698], [8.042, 4.559, 11.983], [5.43, 6.338, 6.022], [4.28, 2.982, 5.743], [4.562, 8.647, 13.629], [6.027, 9.98, 8.397], [9.657, 0.68, 8.077], [9.964, 2.938, 11.448], [5.428, 6.012, 7.637], [2.886, 7.628, 7.873], [1.308, 4.886, 8.16], [5.101, 1.67, 11.484], [1.523, 6.472, 10.345], [9.919, 5.189, 6.366], [6.686, 0.055, 9.752], [10.471, 5.36, 12.567], [6.574, 5.019, 8.274], [10.076, 2.051, 8.871], [5.82, 3.424, 5.95], [3.748, 4.241, 10.17], [6.846, 9.918, 11.244], [4.013, 2.294, 12.526], [3.99, 5.072, 11.566], [6.456, 7.503, 5.592], [1.772, 2.611, 10.256], [9.852, 5.044, 10.016], [7.07, 8.876, 7.806], [4.294, 6.672, 11.378], [6.677, 4.106, 11.267], [6.541, 4.824, 9.846], [9.624, 4.518, 11.54], [3.885, 2.023, 14.137], [9.747, 9.886, 10.708], [3.097, 2.569, 7.983], [2.08, 8.963, 5.787], [1.762, 10.338, 6.617], [2.645, 7.499, 6.268], [8.332, 1.097, 7.267], [2.472, 10.2, 8.061], [7.482, 9.965, 5.447], [10.321, 6.966, 8.316], [2.526, 8.833, 10.29], [4.007, 6.961, 5.579], [0.537, 5.836, 9.246], [1.72, 7.744, 12.707], [2.395, 1.121, 5.862], [9.397, 9.988, 9.128], [4.263, 1.641, 10.093], [0.201, 0.15, 6.947], [9.241, 6.435, 7.195], [7.943, 5.784, 7.887], [0.278, 2.064, 10.37], [3.154, 8.936, 8.795], [10.452, 8.479, 10.99], [3.213, 2.794, 9.58], [5.884, 4.93, 5.294], [5.589, 4.156, 20.689], [5.591, 7.657, 20.683], [8.116, 0.663, 20.884], [8.051, 9.115, 16.33], [8.113, 7.661, 20.88], [4.332, 0.656, 22.267], [5.849, 7.479, 18.544], [9.582, 4.159, 22.278], [2.862, 7.654, 20.874], [1.365, 0.886, 16.836], [9.258, 7.9, 15.234], [0.342, 0.67, 20.685], [3.372, 0.529, 14.4], [9.004, 7.741, 17.774], [4.334, 4.155, 22.272], [8.071, 4.197, 18.325], [5.435, 10.357, 14.878], [5.622, 2.409, 22.646], [6.559, 7.658, 16.677], [0.338, 4.157, 20.696], [9.582, 7.66, 22.267], [2.744, 6.021, 17.037], [9.562, 6.256, 16.217], [3.183, 2.402, 22.701], [6.518, 9.38, 19.008], [9.215, 10.461, 17.403], [0.374, 9.411, 22.63], [4.611, 5.497, 16.245], [1.75, 9.407, 21.162], [0.34, 7.656, 20.685], [2.866, 0.66, 20.876], [3.183, 9.405, 22.688], [9.828, 5.382, 18.296], [0.128, 0.779, 18.422], [2.669, 2.321, 17.011], [1.626, 2.492, 19.032], [8.432, 5.915, 22.7], [9.586, 0.661, 22.27], [5.593, 0.667, 20.687], [1.746, 2.407, 21.175], [7.101, 9.406, 14.57], [5.622, 9.408, 22.634], [4.359, 9.17, 16.09], [6.998, 5.909, 21.172], [1.548, 5.946, 13.636], [8.114, 4.16, 20.892], [1.091, 7.308, 16.915], [3.184, 5.91, 22.698], [0.236, 7.629, 18.648], [7.001, 9.411, 21.17], [0.472, 5.384, 15.212], [1.834, 4.176, 17.267], [5.968, 0.82, 18.413], [9.75, 2.889, 18.416], [4.331, 7.654, 22.262], [1.746, 5.904, 21.174], [8.435, 9.41, 22.698], [4.914, 7.354, 15.38], [0.372, 5.912, 22.646], [6.998, 2.411, 21.177], [8.035, 4.778, 16.436], [4.268, 1.576, 17.834], [2.846, 6.878, 15.113], [1.035, 9.457, 18.975], [1.597, 5.841, 19.082], [6.957, 5.819, 19.023], [7.022, 2.474, 18.909], [5.465, 1.951, 14.616], [8.434, 2.409, 22.706], [5.622, 5.908, 22.639], [0.374, 2.406, 22.649], [2.862, 4.156, 20.889], [5.437, 4.565, 12.199], [5.722, 0.278, 12.108], [5.966, 6.554, 13.81], [3.975, 7.19, 18.109], [6.181, 4.305, 14.798], [1.998, 9.269, 15.252], [3.11, 3.024, 15.136], [5.347, 7.576, 12.49], [6.552, 0.266, 16.635], [0.646, 4.123, 18.728]]}, "structure_after_r2SCAN": {"cell_angstrom": [10.5, 10.5, 28.0], "elements": "Si Si O O O O O Si O O Si O O O Si O O O Si O O Si Si O O O O Si O O O O Si O Si O Si O Si O O O O O Si O Si Si Si O O Si Si O O O O O O Si O O O O O Si O Si Si O Si O O O O Hf O Hf Hf Hf O O O O O O Hf Hf Hf O O O Hf Hf Hf O O O O O Hf O O O O Hf Hf O O Hf O Hf O O O Hf Hf O O O Hf Hf O O Hf O Hf Hf O Hf O Hf O O O O O O O O O O O O O O O O Sr Sr O Ge O Ge", "tags": "0001110101000000110010010001101100011110110111111000000001011011000101102221221221121121121221121121222211112222121212121211112221221111111122221111111111", "positions_angstrom": [[7.484, 8.54, 6.258], [7.099, 0.85, 6.247], [1.597, 6.34, 5.916], [6.551, 8.304, 11.318], [6.527, 2.458, 11.162], [8.448, 10.097, 11.596], [4.735, 9.194, 8.925], [1.49, 7.898, 11.118], [6.748, 2.186, 5.38], [0.339, 0.56, 10.989], [2.865, 2.581, 6.383], [6.34, 3.605, 7.491], [8.898, 7.745, 6.305], [1.711, 3.65, 5.946], [1.023, 4.974, 6.558], [5.766, 0.5, 7.147], [2.901, 4.786, 12.605], [8.066, 4.501, 11.979], [5.43, 6.338, 6.022], [4.28, 2.982, 5.743], [4.666, 8.566, 13.548], [6.027, 9.98, 8.397], [9.657, 0.68, 8.077], [10.017, 2.93, 11.451], [5.428, 6.012, 7.637], [2.886, 7.628, 7.873], [1.308, 4.886, 8.16], [5.155, 1.609, 11.435], [1.528, 6.461, 10.337], [9.919, 5.189, 6.366], [6.715, 0.049, 9.736], [10.486, 5.368, 12.542], [6.574, 5.019, 8.274], [10.076, 2.051, 8.871], [5.82, 3.424, 5.95], [3.804, 4.199, 10.116], [6.898, 9.876, 11.21], [4.082, 2.231, 12.483], [4.042, 5.019, 11.514], [6.456, 7.503, 5.592], [1.807, 2.585, 10.251], [9.853, 5.029, 10.004], [7.07, 8.876, 7.806], [4.37, 6.61, 11.321], [6.712, 4.052, 11.239], [6.572, 4.808, 9.842], [9.647, 4.504, 11.529], [4.0, 1.942, 14.089], [9.779, 9.876, 10.698], [3.097, 2.569, 7.983], [2.08, 8.963, 5.787], [1.762, 10.338, 6.617], [2.645, 7.499, 6.268], [8.332, 1.097, 7.267], [2.472, 10.2, 8.061], [7.482, 9.965, 5.447], [10.321, 6.966, 8.316], [2.537, 8.821, 10.29], [4.007, 6.961, 5.579], [0.535, 5.831, 9.241], [1.774, 7.715, 12.696], [2.395, 1.121, 5.862], [9.42, 9.978, 9.122], [4.296, 1.587, 10.055], [0.201, 0.15, 6.947], [9.241, 6.435, 7.195], [7.943, 5.784, 7.887], [0.308, 2.054, 10.36], [3.154, 8.936, 8.795], [10.476, 8.472, 11.005], [3.246, 2.753, 9.57], [5.884, 4.93, 5.294], [5.732, 4.003, 20.574], [5.734, 7.504, 20.568], [8.26, 0.51, 20.768], [8.183, 8.969, 16.207], [8.257, 7.508, 20.765], [4.475, 0.503, 22.152], [5.993, 7.329, 18.435], [9.725, 4.006, 22.163], [3.005, 7.5, 20.758], [1.516, 0.733, 16.741], [9.365, 7.722, 15.115], [0.485, 0.516, 20.57], [3.511, 0.439, 14.334], [9.125, 7.608, 17.67], [4.477, 4.001, 22.157], [8.21, 4.041, 18.235], [5.573, 10.27, 14.796], [5.765, 2.255, 22.531], [6.685, 7.52, 16.563], [0.481, 4.004, 20.58], [9.726, 7.507, 22.152], [2.875, 5.871, 16.927], [9.691, 6.105, 16.136], [3.326, 2.249, 22.586], [6.672, 9.224, 18.894], [9.386, 10.307, 17.261], [0.517, 9.258, 22.514], [4.718, 5.356, 16.115], [1.894, 9.254, 21.047], [0.483, 7.502, 20.57], [3.009, 0.506, 20.761], [3.327, 9.251, 22.572], [9.956, 5.237, 18.218], [0.275, 0.623, 18.301], [2.802, 2.176, 16.938], [1.785, 2.334, 18.926], [8.576, 5.762, 22.585], [9.729, 0.507, 22.155], [5.736, 0.514, 20.572], [1.89, 2.254, 21.06], [7.231, 9.301, 14.447], [5.765, 9.254, 22.519], [4.491, 9.074, 15.994], [7.142, 5.756, 21.057], [1.614, 5.885, 13.58], [8.257, 4.007, 20.777], [1.194, 7.144, 16.805], [3.327, 5.756, 22.583], [0.362, 7.493, 18.537], [7.144, 9.258, 21.055], [0.604, 5.22, 15.145], [1.956, 4.03, 17.18], [6.107, 0.668, 18.316], [9.906, 2.736, 18.318], [4.474, 7.501, 22.147], [1.889, 5.751, 21.059], [8.578, 9.257, 22.583], [5.021, 7.255, 15.29], [0.516, 5.758, 22.531], [7.141, 2.257, 21.062], [8.168, 4.621, 16.356], [4.421, 1.437, 17.73], [2.958, 6.772, 15.02], [1.185, 9.308, 18.87], [1.747, 5.704, 18.972], [7.099, 5.67, 18.912], [7.178, 2.31, 18.801], [5.587, 1.876, 14.545], [8.578, 2.256, 22.591], [5.765, 5.755, 22.524], [0.517, 2.253, 22.534], [3.006, 4.003, 20.774], [5.465, 4.486, 12.171], [5.772, 0.221, 12.079], [6.088, 6.477, 13.714], [4.124, 7.063, 17.969], [6.352, 4.21, 14.698], [2.123, 9.178, 15.116], [3.207, 2.925, 15.079], [5.453, 7.5, 12.411], [6.707, 0.128, 16.542], [0.782, 3.977, 18.628]]}, "run_times": ["melt and quench of 2 cells with the learned potential PET-MAD, 64 runs (154 atoms): 1,842 to 5,367 s each on 4 vCPUs (AMD EPYC, Intel Xeon).", "r²SCAN relaxation, 128 runs (154 atoms): 109 to 813 s each on 16 vCPUs (AMD EPYC, Intel Xeon).", "HSE06 single point, 4 runs (154 atoms): 447 to 645 s each on 16 vCPUs (AMD EPYC)."]}